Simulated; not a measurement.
{"formula": "BaNb3O7N", "space_group": "Cm", "property": "orbital make-up of the electronic states", "method": {"name": "r²SCAN, with Löwdin's projections of the states", "program": "our DFT code", "known_error": "In our tests on 61 crystals, our DFT code and VASP agreed within 0.05 eV on a centre and 1 point on a share nine times in ten, but another choice of orbitals often changes a share by 10 to 60% of itself, and typically moves a centre by 0.1 eV, or by 0.3 for an early metal's d and 0.7 for a metal's p."}, "notes": ["Our DFT code projects the states on free atoms' orbitals, made orthogonal by Löwdin's method, and our own script averages over energy, so counts and shares are approximate.", "A shell's centre is the mean energy of the middle 80% of its filled states, over all its element's atoms, and its marks are the means around their 10% and 90% points. Its count includes its share of the bonds, so a formally empty shell has one too.", "What a shell has below the lowest energy that is counted, as in the 2s bands of N, O and F, is left out, so its count can be short.", "Energies are from the valence-band top, and states are counted down to −12 eV, or −17 for Ba 5p. A shell may have gaps between its marks, so its centre is a mean and needn't be a level. Weight in a distant band can pull a mark far out, and the centre too.", "The shares of the highest filled and the lowest empty state are means over any states that are degenerate with them. Those within 0.3 eV can differ, since a flatter band nearby can outweigh that state.", "The rest of the states lies in shells that aren't named, such as most elements' outer s, or in no orbital, as between the atoms. Most metals' empty p shells aren't projected on, so their neighbours' counts and shares take in part of that weight.", "The empty d shell of Ba is projected on for the shares, and not for the counts.", "The d shell of Ba is wide enough to take in part of the neighbours' states, so its weight in the filled states can be too high.", "These states are calculated without spin–orbit coupling, which would split Ba 5p.", "The remaining notes are on the crystal's structure and ground state.", "The gap in r²SCAN is typically 20 to 30% too narrow, by our tests."], "caution": "The crystal's structure or ground state is in some doubt; see the notes after the results.", "values": {"filled_shells": {"Ba 5p": {"electrons_per_atom": 5.9, "centre_eV": -11.54, "lower_mark_eV": -11.9, "upper_mark_eV": -10.6}, "Nb 4d": {"electrons_per_atom": 2.6, "centre_eV": -4.22, "lower_mark_eV": -5.9, "upper_mark_eV": -2.0}, "O 2p": {"electrons_per_atom": 4.9, "centre_eV": -3.3, "lower_mark_eV": -5.5, "upper_mark_eV": -1.6}, "N 2p": {"electrons_per_atom": 4.2, "centre_eV": -1.49, "lower_mark_eV": -4.2, "upper_mark_eV": -0.3}}, "shares_within_0.3_eV_of_the_valence_band_top_percent": {"N 2p": 68, "O 2p": 18, "Nb 4d": 10, "Ba 5d": 1, "the rest": 3}, "shares_within_0.3_eV_of_the_conduction_band_bottom_percent": {"Nb 4d": 91, "O 2p": 6, "N 2p": 1, "the rest": 1}, "shares_of_the_highest_filled_state_percent": {"N 2p": 76, "O 2p": 16, "Nb 4d": 4, "Ba 5d": 1, "the rest": 4}, "shares_of_the_lowest_empty_state_percent": {"Nb 4d": 97, "O 2p": 2}}, "structure": {"cell": {"a": 20.874, "b": 3.834, "c": 8.97, "beta": 91.07}, "sites": [["Ba", "2a", 0, 0, 0], ["Ba", "2a", 0.036, 0, 0.5052], ["Nb", "2a", 0.2568, 0, 0.9912], ["Nb", "2a", 0.384, 0, 0.3087], ["Nb", "2a", 0.3892, 0, 0.6798], ["Nb", "2a", 0.6476, 0, 0.193], ["Nb", "2a", 0.6493, 0, 0.8138], ["Nb", "2a", 0.7759, 0, 0.5043], ["O", "2a", 0.1662, 0, 0.1679], ["O", "2a", 0.303, 0, 0.503], ["O", "2a", 0.3083, 0, 0.1646], ["O", "2a", 0.3148, 0, 0.8473], ["O", "2a", 0.4479, 0, 0.1756], ["O", "2a", 0.453, 0, 0.8198], ["O", "2a", 0.5815, 0, 0.6849], ["O", "2a", 0.5819, 0, 0.3195], ["O", "2a", 0.5958, 0, 0.0066], ["O", "2a", 0.7195, 0, 0.6536], ["O", "2a", 0.7199, 0, 0.3461], ["O", "2a", 0.7289, 0, 0.0124], ["O", "2a", 0.8607, 0, 0.343], ["O", "2a", 0.8608, 0, 0.6594], ["N", "2a", 0.1726, 0, 0.8495], ["N", "2a", 0.4362, 0, 0.4995]], "relaxed_in": "r²SCAN", "starting_structure": "a calculated one from the Materials Project"}, "ground_state": {"method": "r²SCAN", "program": "our DFT code", "energy_above_hull_meV_per_atom": 90, "magnetic_order": "none"}, "notes_on_the_results": {"notes": ["The highest energy at which Ba 5p holds most of the states is −11.06 eV, and the next band begins 4.65 eV above that.", "The remaining notes are on the crystal's structure and ground state.", "Another structure of this formula, one from the Materials Project in space group Cm too but with its atoms arranged differently, lies 5 meV per atom below the crystal."]}, "run_times": {"this_property": ["Our DFT code, r²SCAN single point with density of states, 2 runs (24 atoms, 147 k-points, 1,575-point k-mesh for the density of states): 3.9 to 5.1 min each on 16 vCPUs (AMD EPYC).", "Of these, the runs added for the analysis of the shells (methods run: r²SCAN) used 82 vCPU-minutes.", "Of these, the runs added for the analysis of the band edges (methods run: r²SCAN) used 62 vCPU-minutes.", "A calculation may also rest on runs that weren't added for it."]}}